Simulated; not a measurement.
{"formula": "Ba2MnWO6", "space_group": "Fm-3m", "property": "altermagnetism and spin splitting", "method": {"name": "r²SCAN+U (U = 1.7 eV on Mn and 3 eV on W)", "program": "dft", "known_error": "Its classing of a given order agreed with a second analysis for all 137 antiferromagnets in our tests, so it is as sure as the calculated order and structure."}, "notes": ["In the calculated order, spins are opposed in half of the Mn–Mn pairs at 5.81 Å and in all at 8.22 Å. The real crystal's pattern can be another.", "The values leave out spin–orbit coupling.", "The remaining notes are on the crystal's structure and ground state.", "In our tests on oxides of divalent Mn or Ni, the gap in r²SCAN with a U was mostly too narrow, by up to 1.8 eV.", "r²SCAN+U can choose the wrong magnetic order, or give one to a crystal that really has none."], "values": {"is_altermagnet": false, "largest_spin_moment_within_a_sphere_μB": 4.24}, "measured": ["Measured: ordered moment 4.5 μB (for Mn, give or take 0.1, at 2 K, by neutron diffraction, on a powder).", "Measured: ordered moment 4.5 μB (cubic double perovskite, for Mn, 2 K, neutron powder diffraction)."], "structure": {"cell": {"a": 8.222}, "sites": [["Ba", "8c", 0.25, 0.25, 0.25], ["Mn", "4a", 0, 0, 0], ["W", "4b", 0.5, 0.5, 0.5], ["O", "24e", 0.2656, 0, 0]], "relaxed_in": "r²SCAN+U (U = 1.7 eV on Mn and 3 eV on W)", "starting_structure": "a calculated one from the Materials Project"}, "ground_state": {"method": "r²SCAN+U", "program": "dft", "energy_above_hull_meV_per_atom": 0, "magnetic_order": "antiferromagnetic"}, "notes_on_the_results": {"notes": ["It isn't an altermagnet, since a translation takes one spin's atoms to the other's, which makes the two spins' bands the same at every k-point. None of the orders that were searched is one."]}}